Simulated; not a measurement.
{"formula": "CaNbO4", "space_group": "P-1", "property": "phonon spectrum", "method": {"name": "harmonic phonons by finite displacements in r²SCAN", "program": "The DFT code for the forces and phonopy 4.13 for the interpolation, with our own scripts for the force constants and sums", "known_error": "In our tests of r²SCAN on insulators without moments, the highest optical frequency at Γ, without any longitudinal shift, was typically 1.3% from the measured one (91 crystals) and the entropy at 298 K 1.2% (62), with nine in ten within about 6 and 4%, but one soft polar mode was 30% too low."}, "notes": ["The force constants are from frozen waves at 8 distinct wavevectors, on a superlattice that is at least 10 Å across.", "The LO–TO splitting is from Born charges and ε∞ found by perturbation theory with r²SCAN.", "The sums over the modes are given whether or not the crystal survives to each temperature, and leave out anharmonicity and thermal expansion.", "An instability between the calculated wavevectors could be missed, as could a weak one to a uniform strain.", "The Debye temperature is that of a Debye spectrum with the same mean frequency, and can lie far from the usual one, which rests on the sound waves.", "Wavevectors q are in the reciprocal axes of the conventional cell.", "The remaining notes are on the crystal's structure and ground state.", "In a wide-gap oxide of Ti, V, Nb, Ta, Mo or W, the gap in r²SCAN is typically 0 to 15% below the measured edge of absorption, by our tests."], "caution": "Some of these results are doubtful; see the notes after them.", "values": {"has_imaginary_modes": false, "highest_frequency_cm-1": 968, "optical_frequencies_at_gamma_cm-1": [123, 125, 159, 169, 180, 184, 191, 222, 222, 229, 241, 246, 275, 284, 319, 319, 331, 352, 355, 388, 418, 461, 467, 490, 508, 535, 564, 615, 663, 664, 792, 852, 968], "frequencies_at_zone_boundary_cm-1": {"q = (0, 0, 1/2)": [34, 84, 101, 112, 141, 150, 176, 177, 202, 210, 212, 216, 220, 236, 243, 266, 269, 298, 314, 339, 355, 385, 404, 410, 457, 485, 504, 524, 541, 573, 616, 670, 727, 836, 856, 968], "q = (1/2, 0, 1/2)": [61, 110, 128, 132, 136, 170, 176, 176, 185, 216, 223, 237, 240, 244, 246, 270, 276, 293, 295, 348, 353, 394, 397, 429, 444, 470, 497, 504, 566, 617, 628, 658, 682, 812, 868, 967], "q = (0, 1/2, 0)": [70, 85, 115, 115, 132, 150, 167, 188, 200, 209, 216, 223, 233, 237, 262, 266, 280, 306, 329, 329, 371, 375, 408, 413, 452, 453, 498, 513, 567, 600, 624, 639, 702, 827, 861, 968], "q = (1/2, 0, 0)": [73, 86, 114, 124, 134, 169, 173, 180, 195, 206, 217, 224, 232, 255, 271, 274, 282, 291, 310, 328, 362, 383, 411, 415, 457, 470, 485, 524, 564, 623, 644, 669, 702, 812, 841, 968], "q = (1/2, 1/2, 0)": [78, 80, 88, 107, 142, 163, 165, 179, 198, 208, 213, 229, 242, 257, 266, 284, 285, 292, 309, 330, 364, 401, 409, 430, 467, 494, 502, 548, 565, 585, 592, 652, 687, 808, 856, 968], "q = (1/2, 1/2, 1/2)": [84, 97, 117, 120, 157, 158, 165, 172, 184, 186, 213, 230, 237, 255, 267, 268, 275, 297, 326, 355, 361, 386, 416, 435, 439, 485, 507, 529, 573, 589, 592, 653, 710, 805, 845, 967], "q = (0, 1/2, 1/2)": [91, 94, 106, 120, 147, 166, 173, 175, 183, 200, 219, 228, 232, 237, 239, 264, 271, 298, 319, 362, 371, 380, 381, 412, 460, 469, 508, 541, 553, 608, 634, 648, 685, 800, 860, 967]}, "dispersion_cm-1": {"(ζ, 0, 0)": {"ζ = 0": [0, 0, 0, 123, 126, 159, 169, 180, 185, 191, 222, 224, 229, 246, 246, 276, 284, 319, 331, 350, 352, 381, 388, 450, 461, 473, 508, 515, 564, 615, 646, 664, 705, 803, 852, 968], "ζ = 1/4*": [49, 56, 103, 118, 134, 155, 172, 178, 184, 205, 207, 228, 231, 249, 258, 275, 281, 310, 325, 334, 362, 382, 396, 435, 461, 470, 492, 523, 564, 618, 646, 666, 705, 807, 848, 968], "ζ = 1/2": [73, 86, 114, 124, 134, 169, 173, 180, 195, 206, 217, 224, 232, 255, 271, 274, 282, 291, 310, 328, 362, 383, 411, 415, 457, 470, 485, 524, 564, 623, 644, 669, 702, 812, 841, 968]}, "(0, ζ, 0)": {"ζ = 0": [0, 0, 0, 123, 127, 169, 170, 180, 184, 191, 222, 224, 229, 246, 251, 284, 306, 319, 325, 331, 355, 367, 388, 422, 461, 467, 494, 508, 564, 584, 615, 664, 700, 846, 852, 968], "ζ = 1/4*": [46, 57, 90, 122, 123, 160, 167, 184, 188, 204, 215, 222, 232, 239, 259, 273, 298, 311, 325, 334, 366, 368, 393, 422, 457, 459, 496, 511, 566, 597, 609, 656, 701, 836, 858, 968], "ζ = 1/2": [70, 85, 115, 115, 132, 150, 167, 188, 200, 209, 216, 223, 233, 237, 262, 266, 280, 306, 329, 329, 371, 375, 408, 413, 452, 453, 498, 513, 567, 600, 624, 639, 702, 827, 861, 968]}, "(0, 0, ζ)": {"ζ = 0": [0, 0, 0, 123, 125, 160, 169, 180, 184, 191, 222, 227, 229, 245, 246, 278, 284, 319, 321, 331, 353, 387, 388, 422, 461, 480, 508, 515, 556, 564, 615, 664, 731, 839, 852, 968], "ζ = 1/4*": [21, 47, 100, 117, 124, 151, 172, 176, 182, 201, 211, 223, 231, 244, 249, 267, 280, 307, 321, 333, 354, 387, 396, 417, 458, 483, 504, 522, 548, 570, 615, 667, 730, 837, 854, 968], "ζ = 1/2": [34, 84, 101, 112, 141, 150, 176, 177, 202, 210, 212, 216, 220, 236, 243, 266, 269, 298, 314, 339, 355, 385, 404, 410, 457, 485, 504, 524, 541, 573, 616, 670, 727, 836, 856, 968]}}, "density_of_states": {"bin_width_cm-1": 50, "percent_of_modes": [1, 5, 9, 12, 13, 10, 7, 7, 5, 6, 4, 4, 4, 4, 1, 0, 3, 2, 0, 3]}, "mean_frequency_cm-1": 372, "mean_frequency_by_element_cm-1": {"Ca": 213, "Nb": 264, "O": 439}, "debye_temperature_of_the_mean_frequency_K": 714, "widest_gap_cm-1": 91, "branch_groups": [{"branches": 33, "range_cm-1": [0, 748], "kinetic_energy_percent": {"O": 64, "Ca": 18, "Nb": 18}}, {"branches": 2, "range_cm-1": [792, 876], "kinetic_energy_percent": {"O": 90}}, {"branches": 1, "range_cm-1": [967, 968], "kinetic_energy_percent": {"O": 100}}], "zero_point_energy_meV_per_atom": 69.2, "vibrational_free_energy_meV_per_atom": {"50 K": 69, "100 K": 68, "200 K": 59, "298 K": 43, "600 K": -42, "1000 K": -209}, "vibrational_entropy_J_per_K_mol_atoms": {"50 K": 1.1, "100 K": 4.5, "200 K": 12.3, "298 K": 19.1, "600 K": 33.8, "1000 K": 45.9}, "isochoric_heat_capacity_J_per_K_mol_atoms": {"50 K": 2.6, "100 K": 7.7, "200 K": 15.0, "298 K": 18.8, "600 K": 22.9, "1000 K": 24.2}, "isochoric_specific_heat_at_298_K_J_per_g_K": 0.572, "mean_on_site_force_constant_N_per_m": {"Ca": 121, "Nb": 571, "O": 232}, "rms_displacement_along_one_axis_at_298_K_Å": null, "rms_displacement_along_one_axis_at_0_K_Å": null, "rms_displacement_by_axis_at_298_K_Å": null}, "structure": {"cell": {"a": 5.289, "b": 5.408, "c": 6.408, "alpha": 70.84, "beta": 78.31, "gamma": 83.44}, "sites": [["Ca", "2i", 0.2029, 0.4249, 0.235], ["Nb", "2i", 0.2723, 0.0827, 0.8496], ["O", "2i", 0.0158, 0.8058, 0.9269], ["O", "2i", 0.1766, 0.3476, 0.6175], ["O", "2i", 0.4873, 0.0544, 0.3848], ["O", "2i", 0.4966, 0.7532, 0.041]], "relaxed_in": "r²SCAN", "starting_structure": "a calculated one from the Alexandria database"}, "ground_state": {"method": "r²SCAN", "program": "dft", "energy_above_hull_meV_per_atom": 67, "magnetic_order": "none"}, "notes_on_the_results": {"notes": ["No mode is imaginary at the wavevectors that were calculated. Between them the interpolation dips to 14i cm⁻¹ in a few modes, which is probably its own error. Calculated directly at q = (1/8, 1/8, 0), where it gave 11i, the lowest mode is 23 cm⁻¹.", "The optical frequencies at Γ are without the shift of the longitudinal modes, which takes none above the highest.", "The zone's boundary is listed only where a wave doubles the cell. The softest mode there has 53% of its kinetic energy on Nb, 29% on O and 18% on Ca.", "The displacements are unsettled and may be far off, and the sums at 50 to 200 K are less sure than the rest, since they rest on the longest waves, which the interpolation makes too soft.", "The dispersion's lines are in the reciprocal axes of the conventional cell, and run from Γ up to the wave that doubles the primitive cell. A point with * is interpolated, which is least sure for the lowest branches, and can make a real mode imaginary. At ζ = 0 the longitudinal modes have their shift for that direction. Here the interpolation may well make the lowest modes too soft."]}, "run_times": {"this_property": ["r²SCAN single point, 38 runs (12 atoms, 96 k-points): 10 to 19 s each on 4 vCPUs (AMD EPYC), summing to 10 min.", "r²SCAN single point, 144 runs: from 8 s (24 atoms, 48 k-points) to 60 s (96 atoms, 12 k-points) on 16 vCPUs (AMD EPYC), summing to 41 min.", "r²SCAN DFPT permittivity and Born charges with their ground state (12 atoms, 60 k-points, further k-points of its own for the field's response): 11 s on 16 vCPUs (AMD EPYC).", "phonopy, phonon spectrum and thermal properties from given force constants (12 atoms): 14 s on 4 vCPUs (Intel Xeon).", "phonopy, phonon density of states from given force constants (12 atoms): 6 s on 4 vCPUs (Intel Xeon).", "phonopy, phonon dispersion from given force constants (12 atoms): 1 s on 4 vCPUs (Intel Xeon).", "Together these used 12 vCPU-hours."]}}